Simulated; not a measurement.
{"formula": "CuAsO4", "space_group": "C2/m", "property": "point defect", "of": {"defect": "interstitial H"}, "method": {"name": "r²SCAN+rVV10 supercell at one k-point, searched from several starting structures in PBEsol, corrected for its size, and set against HSE06's band edges", "program": "VASP 6.6.1, with our DFT code for the band edges and the permittivity, and pydefect 0.10.1 for the correction"}, "notes": ["Charges from +1 to −1 were calculated, in a supercell of 72 atoms whose images lie 9.6 Å apart. There, at one mean-value k-point, away from Γ, VASP relaxed 13 defect structures with PBEsol, and then, with r²SCAN+rVV10, the best at each charge that the defect held. A relaxation stops, often at its first step in the second functional, once it is predicted to gain under 4 meV more in the first or 8 meV in the second, and that gain is counted. One that runs out of steps may have up to 50 meV left. The size correction (after Kumagai and Oba) uses a static permittivity of 4.5 to 18.0 by axis.", "Only its likeliest places were calculated, so a lower one may have been missed. Only the nearest neighbours are listed, so longer bonds may be left out.", "The remaining notes are on the crystal's structure and ground state.", "In our tests on oxides and fluorides of Cu or Ag that is beyond divalent, the gap in r²SCAN+rVV10 was typically 45 to 65% narrower than HSE06's, which may itself be too wide."], "caution": "Some of these results are doubtful; see the notes after them.", "structure": {"cell": {"a": 9.242, "b": 2.711, "c": 5.917, "beta": 122.2}, "sites": [["Cu", "2a", 0, 0, 0], ["As", "2d", 0, 0.5, 0.5], ["O", "4i", 0.1514, 0, 0.586], ["O", "4i", 0.4394, 0, 0.1384]], "relaxed_in": "r²SCAN+rVV10", "starting_structure": "a calculated one from the Alexandria database"}, "values": {"host_band_gap_eV": 2.15, "stable_charges": [1, 0], "transition_levels": [{"charges": "+1/0", "above_valence_band_eV": 1.5, "below_conduction_band_eV": 0.65}], "formation_energy_with_fermi_level_at_valence_band_top_eV": {"+1": -1.36, "0": 0.13}, "formation_energy_with_fermi_level_in_mid_gap_eV": -0.29, "growth_for_these_energies": {"chemical_potentials_from_elements_at_0_K_eV": {"H": -1.6}, "in_equilibrium_with": ["the phases into which the crystal would decompose, in its place", "solid CuAs₂O₆ from Alexandria", "solid Cu₃(AsO₄)₂ from the Materials Project", "solid CuHAsO₄·H₂O from the Materials Project"]}, "unpaired_electrons": {"+1": 0, "0": 1}, "capture_of_a_carrier": {"charge_before": 0, "captures": "hole", "zero_phonon_line_eV": 1.5, "relaxation_energy_eV": 0.46, "mean_phonon_energy_meV": null, "huang_rhys_factor": null, "classical_barrier_to_nonradiative_capture_eV": null, "emission_peak_if_radiative_eV": 1.04, "emission_width_at_300_K_eV": 0.41}}, "ground_state": {"method": "r²SCAN+rVV10", "program": "our DFT code", "energy_above_hull_meV_per_atom": 95, "magnetic_order": "none"}, "notes_on_the_results": {"notes": ["Aligned by the mean electrostatic potential, HSE06's valence-band top lies 0.98 eV below r²SCAN+rVV10's, and its conduction-band bottom 0.45 eV above r²SCAN+rVV10's, whose gap is 0.72 eV with the supercell's settings. Unless it is said below, a deep level stays put while those edges move, so its depth changes by that edge's shift.", "At a charge of +1, it has 1 O at 1.01 Å. At a charge of 0, with one unpaired electron and 65% of the atoms' spin on two Cu, it has 1 O at 0.99 Å.", "By these energies the crystal can't form from O₂ at 1000 K and 1 bar (−1.10 eV for O), so, of the growths that its competing phases allow, the one that needs the least of that gas is taken, whether or not it is the best. These energies put the crystal 90 meV per atom above its competing phases of other formulas, so it is taken as level with them, which narrows the chemical potentials' range or fixes them. From H₂ gas at 1000 K and 1 bar, whatever else that would form, H⁺ costs −2.25 eV with the Fermi level at the valence-band top.", "At a charge of 0 the defect can capture a hole from the valence-band top, which frees 1.50 eV. The atoms then rearrange, by 5.8 amu^½ Å in mass-weighted distance, and give 0.46 eV to phonons, so the emission peaks at 1.04 eV. Of that relaxation, 0.12 eV is the correction for the cell's size, mostly for the ions' polarisation beyond it. The motion and its forces are only those within the cell. An atom moves by 1.5 Å or more, so that distance is too long if a like site lies nearer. By the forces that set off that motion, the phonons' mean energy is 51 meV, and so the Huang–Rhys factor is 8.9. That makes the band 0.36 eV wide at half its height in the cold, and 0.41 eV at 300 K. The two states' parabolas cross 0.59 eV up, which is the classical barrier to capture without light. Any error in HSE06's gap passes into these energies. One pair of parabolas doesn't describe so long a move, so the phonons' energy, the Huang–Rhys factor and the barrier can't be trusted. In our tests in GaN, this method's emission peaks were 0.15 to 0.9 eV too low.", "Steam and hydrogen's other gaseous compounds are counted only as solids at 0 K, so in a crystal that hydrogen reduces easily the true formation energy is higher. With the Fermi level less than 1.36 eV above the valence-band top its energy is below zero, so it would form until it had pushed the Fermi level back. No growth is in equilibrium with so unstable a crystal. Its own atoms' chemical potentials are on average 0.09 eV higher than those that are used, and one element's may be many times that, which would shift the formation energies, but not the levels.", "The remaining notes are on the crystal's structure and ground state.", "Another structure of this formula, one built by analogy with a form of AuAsO₄, in space group C2/c, lies 16 meV per atom below the crystal."], "on_the_method": {"known_error": "This sort of defect wasn't checked systematically, but donors' levels deeper than 0.1 eV were 0.4 eV from measured ones on average, and anion vacancies' 0.6 eV; formation energies were 0.5 eV off for Schottky and Frenkel pairs, nearly all in halides, and a like calculation of neutral oxygen vacancies was 0.8 eV off."}}, "run_times": {"this_property": ["Our DFT code, r²SCAN single point, 2 runs (6 atoms): 6 s (144 k-points) and 8 s (675 k-points) on 4 vCPUs (AMD EPYC).", "Our DFT code, r²SCAN single point with band energies, 3 runs (6 atoms, 400 k-points): from 7 s (bands at 33 k-points) to 16 s (bands at 498 k-points) on 4 vCPUs (AMD EPYC), summing to 31 s.", "Our DFT code, HSE06 single point with band energies (6 atoms, 240 k-points, bands at 5 k-points): 69 s on 16 vCPUs (AMD EPYC).", "Our DFT code, r²SCAN single point with band energies (6 atoms, 288 k-points, bands at 4 k-points): 8 s on 4 vCPUs (AMD EPYC).", "Our DFT code, r²SCAN DFPT Γ-point phonons, permittivity and Born charges with their ground state (6 atoms, 400 k-points, further k-points of its own for the field's response): 18 s on 16 vCPUs (AMD EPYC).", "pydefect, finite-size charge corrections, 22 runs: 2 to 4 s each on 4 vCPUs (AMD EPYC), summing to 67 s.", "Its runs, timed or not, include those on the perfect crystal, and any on an element, but not those behind its hull of competing phases."]}}